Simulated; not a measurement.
{"formula": "RaPb2As2", "space_group": "R-3m", "property": "effective masses", "method": {"name": "r²SCAN+rVV10 without spin–orbit coupling or phonons, as the bare bands' conductivity masses, averaged over each edge's carriers at 300 K", "program": "The DFT code and BoltzTraP2 26.3.1", "known_error": "Our tests don't cover masses that fail their checks, or that are from a gap under 0.1 eV."}, "notes": ["Carrier masses, by BoltzTraP2 on the DFT code's bands in r²SCAN+rVV10 without spin–orbit coupling, whose gap is 0.07 eV. They are averaged over the carriers in all of a band edge's valleys at 300 K, with one relaxation time. The figures in these notes are only a guide, and aren't given as values.", "The remaining notes are on the crystal's structure and ground state.", "Nearly all the compounds of Ra from which the hull is built are copies of like elements' compounds, so a missing competing phase is likelier than usual.", "The ground state's two gaps alone don't show whether spin–orbit coupling has inverted the bands.", "Without spin–orbit coupling, the gap in r²SCAN+rVV10 of a compound of Pb, Bi or Po can be far wider than the real one, as it is in PbTe and Bi₂Te₃."], "caution": "Some of these results are doubtful; see the notes after them.", "values": {"electron_mass_mₑ": null, "hole_mass_mₑ": null}, "structure": {"cell": {"a": 4.408, "c": 29.117}, "sites": [["Ra", "3a", 0, 0, 0], ["Pb", "6c", 0, 0, 0.2111], ["As", "6c", 0, 0, 0.4083]], "relaxed_in": "r²SCAN+rVV10", "starting_structure": "a guess, made by putting other elements into another crystal's structure, with its cell estimated from like compounds, by learned potentials and a fit to DFT's volumes"}, "ground_state": {"method": "r²SCAN+rVV10", "program": "dft", "energy_above_hull_meV_per_atom": 0, "magnetic_order": "none"}, "notes_on_the_results": {"notes": ["Electrons, whose edge lies at Γ: 0.11 mₑ in the ab plane and 0.53 along c, with a harmonic mean of 0.15. Their density-of-states mass, with all bands and valleys, is 0.15 mₑ. At the edge's own wavevector, the next band lies 1.81 eV higher. Among the states within 0.1 eV of the edge, that vertical distance falls to about 1.72 eV.", "Holes, whose edge lies at Γ: 0.31 mₑ in the ab plane and 0.32 along c, with a harmonic mean of 0.32. Their density-of-states mass, with all bands and valleys, is 0.28 mₑ. At the edge's own wavevector, the next band lies 1.07 eV lower. Among the states within 0.1 eV of the edge, that vertical distance falls to about 0.98 eV.", "With a gap under 0.1 eV the masses are unsure, since a slight error in the levels could close it, or change a light mass greatly."]}, "run_times": {"this_property": ["r²SCAN+rVV10 single point with band energies, 3 runs (5 atoms, 338 k-points): from 32 s (bands at 48 k-points) to 40 s (bands at 130 k-points) on 4 vCPUs, summing to 1.7 min.", "r²SCAN+rVV10 single point with band energies, 3 runs (5 atoms, 338 k-points): from 8 s (bands at 215 k-points) to 18 s (bands at 320 k-points) on 16 vCPUs, summing to 41 s.", "BoltzTraP2, band interpolation and Boltzmann transport (5 atoms, 2 bands, 489 irreducible k-points): 22 s on 4 vCPUs (AMD EPYC).", "Together these used 19 vCPU-minutes."]}}